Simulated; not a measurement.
{"formula": "Rb3AgS2", "space_group": "Ibam", "property": "effective masses", "method": {"name": "r²SCAN+rVV10 without spin–orbit coupling or phonons, as the bare bands' conductivity masses, averaged over each edge's carriers at 300 K", "program": "The DFT code and BoltzTraP2 26.3.1", "known_error": "We have no test on bands as narrow as its holes', whose masses depend strongly on the functional, and whose real carriers often hop as small polarons, while in our tests the electrons' masses of 12 semiconductors were 8% off HSE06's."}, "notes": ["A carrier's mass is the harmonic mean over directions.", "The distance to the next band is the least at one k-point, among the states within 0.1 eV of the edge.", "Values are capped at 50 mₑ. A heavier mass is only rough, and the interpolation's noise can make it far too light.", "The remaining notes are on the crystal's structure and ground state.", "r²SCAN+rVV10 puts Cu's and Ag's filled d levels too high, so such a compound's gap is typically 0.6 to 1.1 eV too narrow, and can close."], "caution": "The crystal's structure or ground state is in some doubt; see the notes after the results.", "structure": {"cell": {"a": 7.238, "b": 13.676, "c": 8.469}, "sites": [["Rb", "4a", 0, 0, 0.25], ["Rb", "8g", 0, 0.2645, 0.25], ["Ag", "4d", 0.5, 0, 0], ["S", "8j", 0.2424, 0.3813, 0]], "relaxed_in": "r²SCAN+rVV10", "starting_structure": "a calculated one, made by putting other elements into a structure from the Materials Project or the Crystallography Open Database and relaxing it with the learned potential PET-OMat"}, "values": {"electron_mass_mₑ": 0.46, "electron_masses_by_direction_mₑ": {"along a": 0.4, "along b": 0.47, "along c": 0.52}, "electron_density_of_states_mass_mₑ": 0.45, "effective_density_of_conduction_states_at_300_K_per_cm3": 7.7e+18, "conduction_bottom_at": "Γ", "distance_to_the_next_conduction_band_eV": 0.83, "hole_mass_mₑ": 4.8, "hole_masses_by_direction_mₑ": {"along c": 1.9, "along a": 13, "along b": "over 50"}, "hole_density_of_states_mass_mₑ": 5.9, "effective_density_of_valence_states_at_300_K_per_cm3": 3.6e+20, "valence_top_at": "Γ", "distance_to_the_next_valence_band_eV": 0.03}, "ground_state": {"method": "r²SCAN+rVV10", "program": "dft", "energy_above_hull_meV_per_atom": 58, "magnetic_order": "none"}, "notes_on_the_results": {"notes": ["Holes, whose edge lies at Γ: 1.88 mₑ along c, 13.4 along a and 50 along b, with a harmonic mean of 4.79. Their density-of-states mass, with all bands and valleys, is 5.91 mₑ. At the edge's own wavevector, the next band lies 0.11 eV lower. Among the states within 0.1 eV of the edge, that vertical distance falls to about 0.03 eV.", "The remaining notes are on the crystal's structure and ground state.", "The crystal lies 58 meV per atom above another structure of this formula, one built by analogy with a form of Rb₃AgSe₂, in space group R-3c."]}, "run_times": {"this_property": ["r²SCAN+rVV10 single point with band energies, 6 runs (12 atoms, 32 k-points): from 6 s (bands at 30 k-points) to 24 s (bands at 320 k-points) on 16 vCPUs, summing to 66 s.", "BoltzTraP2, band interpolation and Boltzmann transport (12 atoms, 5 bands, 474 irreducible k-points): 10 s on 4 vCPUs (Intel Xeon).", "Together these used 18 vCPU-minutes."]}}